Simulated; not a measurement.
{"formula": "Li8Rh4O11", "space_group": "P1", "property": "relaxed structure and formation energy", "method": {"name": "r²SCAN", "program": "dft", "known_error": "On oxides and halides in our tests, it missed measured formation enthalpies by 0.07 eV per atom and volumes by 1% on average. Its competing phases and elements may have used any of our builds. Put on one zero, their energies agreed within 0.13 meV per atom in nine of ten, but about one magnetic run in fifty ended in another state."}, "notes": ["A learned potential took the relaxation's first steps, and DFT finished it. No distortion of lower symmetry was looked for, except any that an order of spins or orbitals brings, so the crystal may be unstable against one.", "The hull is built from a list of measured and predicted phases of these elements, in the same method. Most of those were relaxed by a learned potential and then loosely by DFT, which in a few left the potential's cell as it was.", "In our tests the cohesive energies of 22 transition metals missed by 0.4 eV per atom on average, and a compound carries its elements' errors in proportion.", "A label such as Li1 counts that element's sites, in the structure's order.", "The formation energy is relative to bcc Li, fcc Rh and O₂ molecules.", "Our list of phases has no other structure of this formula, so none was compared.", "Without a U, r²SCAN can turn an insulating oxide or halide with moments into a metal.", "The calculation leaves out spin–orbit coupling, which is strong on Rh, and can change or remove the moments, and with them the order and any gap.", "r²SCAN can give a metal moments that are too large, or that the real one lacks, and can choose the wrong order."], "caution": "Some of these results are doubtful; see the notes after them.", "values": {"formation_energy_eV_per_atom": -1.54, "energy_above_hull_meV_per_atom": 51, "cohesive_energy_eV_per_atom": 4.39, "band_gap_eV": 0.0, "states_at_fermi_level_per_eV_per_atom": 0.24, "unenhanced_sommerfeld_coefficient_mJ_per_K2_per_mol_of_atoms": 0.57, "density_g_per_cm3": 5.07, "volume_Å3_per_atom": 9.16, "magnetic_order": "ferromagnetic", "kind_of_order_is_decided_in_this_method": false, "net_moment_μB_per_formula_unit": 4.0, "dimensions_of_bonding": 3, "is_polar": true, "nearest_neighbours_Å": {"Li–O": 1.91, "Rh–O": 1.95}, "neighbours": {"Li1 and Li3": "5 O at 1.93 to 2.21 Å [LiO₅ square pyramid]", "Li2, Li4 and Li5": "6 O at 2.05 to 2.23 Å [LiO₆ octahedron, angles 85 to 95°]", "Li6 and Li8": "5 O at 1.91 to 2.20 Å [LiO₅ square pyramid]", "Li7": "6 O at 2.04 to 2.17 Å [LiO₆ octahedron, angles 85 to 94°]", "Rh1 and Rh4": "5 O at 1.95 to 2.09 Å and 1 Rh at 2.67 Å [RhO₅ square pyramid]", "Rh2 and Rh3": "6 O at 2.00 to 2.05 Å [RhO₆ octahedron, angles 83 to 94°]", "O1, O2, O3, O4, O7 and O8": "2 Rh at 1.97 to 2.09 Å and 4 Li at 2.03 to 2.20 Å", "O5 and O10": "4 Li at 1.95 to 2.13 Å and 2 Rh at 2.01 to 2.02 Å", "O6": "4 Li at 1.99 to 2.18 Å and 2 Rh at 1.99 and 2.04 Å", "O9": "4 Li at 1.93 to 2.23 Å and 2 Rh at 2.00 and 2.02 Å", "O11": "4 Li (1 at 1.91 and 3 at 2.15 to 2.21 Å) and 2 Rh at 1.95 and 1.98 Å"}, "shortest_distances_of_other_pairs_Å": {"Li–Li": 2.7, "Li–Rh": 2.83}, "lowest_mixture_of_other_formulas": [{"formula": "Li23Rh17O40", "space_group": "P-1", "share_of_atoms": 0.435, "formation_energy_eV_per_atom": -1.508, "structure_is_by_analogy": true}, {"formula": "Li5Rh3O8", "space_group": "P-1", "share_of_atoms": 0.435, "formation_energy_eV_per_atom": -1.558, "structure_is_by_analogy": true}, {"formula": "Li2O", "space_group": "Fm-3m", "share_of_atoms": 0.13, "formation_energy_eV_per_atom": -1.982, "structure_is_from": "the Materials Project"}], "energy_above_that_mixture_meV_per_atom": 51}, "structure": {"cell": {"a": 4.987, "b": 5.067, "c": 8.867, "alpha": 72.86, "beta": 82.63, "gamma": 81.04}, "sites": [["Li", "1a", 0, 0, 0], ["Li", "1a", -0.0009, 0.703, 0.3138], ["Li", "1a", 0.2561, 0.4695, 0.0759], ["Li", "1a", 0.4913, 0.8701, 0.1422], ["Li", "1a", 0.4952, 0.54, 0.4751], ["Li", "1a", 0.5256, 0.1871, 0.8071], ["Li", "1a", 0.7406, 0.9539, 0.5561], ["Li", "1a", 0.9711, 0.3868, 0.618], ["Rh", "1a", 0.229, 0.7832, 0.7313], ["Rh", "1a", 0.2545, 0.1198, 0.3917], ["Rh", "1a", 0.7453, 0.2834, 0.2274], ["Rh", "1a", 0.7599, 0.6234, 0.8876], ["O", "1a", 0.1197, 0.0911, 0.1893], ["O", "1a", 0.1247, 0.7573, 0.5239], ["O", "1a", 0.3555, 0.1514, 0.5978], ["O", "1a", 0.37, 0.8284, 0.9247], ["O", "1a", 0.378, 0.4914, 0.2716], ["O", "1a", 0.5957, 0.5767, 0.6992], ["O", "1a", 0.6216, 0.9165, 0.3496], ["O", "1a", 0.6471, 0.2625, 0.0163], ["O", "1a", 0.8709, 0.6432, 0.095], ["O", "1a", 0.8792, 0.3182, 0.4255], ["O", "1a", 0.8771, 0.9907, 0.7711]], "relaxed_in": "r²SCAN", "before_relaxation": {"source": "a calculated one from the Open Quantum Materials Database", "space_group": "P1", "cell": {"a": 5.03, "b": 5.06, "c": 8.803, "alpha": 73.35, "beta": 83.64, "gamma": 80.82}, "sites": [["Li", "1a", 0, 0, 0], ["Li", "1a", 0.0018, 0.695, 0.3174], ["Li", "1a", 0.2616, 0.4563, 0.0782], ["Li", "1a", 0.4919, 0.8628, 0.1458], ["Li", "1a", 0.5046, 0.5303, 0.483], ["Li", "1a", 0.5233, 0.1806, 0.8119], ["Li", "1a", 0.7434, 0.9465, 0.5637], ["Li", "1a", 0.9798, 0.3757, 0.6297], ["Rh", "1a", 0.2332, 0.7703, 0.7387], ["Rh", "1a", 0.2536, 0.1104, 0.3994], ["Rh", "1a", 0.7512, 0.2766, 0.2319], ["Rh", "1a", 0.766, 0.6153, 0.8924], ["O", "1a", 0.124, 0.0779, 0.193], ["O", "1a", 0.1272, 0.7444, 0.5289], ["O", "1a", 0.3613, 0.1462, 0.6065], ["O", "1a", 0.3714, 0.8199, 0.934], ["O", "1a", 0.383, 0.4794, 0.2788], ["O", "1a", 0.6049, 0.5676, 0.7014], ["O", "1a", 0.6224, 0.9109, 0.354], ["O", "1a", 0.6458, 0.2519, 0.0201], ["O", "1a", 0.8753, 0.6394, 0.1021], ["O", "1a", 0.88, 0.3147, 0.4335], ["O", "1a", 0.882, 0.9837, 0.7776]]}}, "notes_on_the_results": {"notes": ["The states at the Fermi level are averaged over about 0.1 eV. Its bands overlap so little that this average may be what gives it most of them, so they and the Sommerfeld coefficient are only rough.", "Through its 5 to 6 O, each Li shares edges with 4 to 8 Li and 2 to 6 Rh, and corners with 2 to 7 Li (Li–O–Li 95 to 178°) and 0 to 6 Rh. Through their 5 O, Rh1 and Rh4 each share edges with 6 Li and 2 Rh, and corners with 8 Li and 1 Rh (Rh–O–Rh 86°). Through their 6 O, Rh2 and Rh3 each share edges with 9 Li and 3 Rh, and corners with 6 Li.", "The relaxed crystal is itself among the listed phases, one from OQMD.", "The magnetic order is undecided, since the lowest states are too close to rank with confidence.", "It has no gap, as the valence and conduction bands overlap, by at least 0.07 eV."]}, "run_times": {"relaxation_and_ground_state": ["The learned potential PET-MAD, first guess at the structure, which DFT may not use (23 atoms): 10 s on 4 vCPUs (Intel Xeon).", "r²SCAN single point, 46 runs: from 20 s (23 atoms, 140 k-points, light settings) to 7.8 min (46 atoms, 288 k-points, spin-polarised) on 16 vCPUs, summing to 67 min.", "r²SCAN relaxation, 7 runs (spin-polarised): from 84 s (23 atoms, 216 k-points, 6 steps) to 8.9 min (46 atoms, 112 k-points, 8 steps) on 16 vCPUs (Intel Xeon), summing to 30 min.", "r²SCAN single point, 2 runs (23 atoms, 140 k-points, spin-polarised, light settings): 51 s to 2.7 min each on 16 vCPUs (Intel Xeon).", "r²SCAN single point with band energies, 3 runs (23 atoms, 576 k-points, spin-polarised): from 2.3 min (bands at 55 k-points) to 5.3 min (bands at 562 k-points) on 16 vCPUs (Intel Xeon), summing to 10 min.", "Together these used 30 vCPU-hours."]}}